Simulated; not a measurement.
{"formula": "CsCl", "space_group": "Pm-3m", "property": "surface energy and band edges", "of": {"face": "(3 2 1)", "termination": "half a plane of CsCl, with CsCl at 1.09 Å beneath it as cut"}, "method": {"name": "r²SCAN+rVV10 on a slab, with HSE06 for the band edges that are marked so", "program": "dft", "known_error": "In our tests on ten faces, ionisation energies were on average 0.4 eV off in HSE06 and 0.8 in r²SCAN, and up to 1.1 and 1.7 too low (MgO), and seven faces' affinities 0.3 and 0.4 eV off on average, and up to 0.9 and 1.2; the surface energy is untested."}, "notes": ["The band edges are the crystal's own, and leave out the face's states in the gap.", "The cut leaves half of one plane on each side, and a face that ends in a whole plane can have very different values.", "The cut breaks 19.2 Cs–Cl (3.54 Å) bonds per nm², for the two new faces together.", "The slab is bare and stoichiometric. A learned potential (PET-OMat) chose its cut and starting positions, from which r²SCAN+rVV10 relaxed it, with its middle held. A reconstruction may have been missed.", "The remaining notes are on the crystal's structure and ground state.", "The gap of a halide in r²SCAN+rVV10 is typically 25 to 35% too narrow, by our tests."], "structure": {"cell": {"a": 4.085}, "sites": [["Cs", "1a", 0, 0, 0], ["Cl", "1b", 0.5, 0.5, 0.5]], "relaxed_in": "r²SCAN+rVV10", "starting_structure": "a measured one from the Crystallography Open Database", "slab": {"atoms": 76, "thickness_A": 20.7, "surface_cell": {"a": 7.08, "b": 17.81, "gamma": 97.6}}}, "values": {"surface_energy_J_per_m2": 0.29, "ionisation_energy_eV": 5.99, "electron_affinity_eV": 0.18, "ionisation_energy_hse06_eV": 6.55, "electron_affinity_hse06_eV": -0.1, "filled_surface_states_above_valence_top_eV": 0.16, "tensile_surface_stress_averaged_over_directions_N_per_m": 0.2, "outer_atoms_move_out_from_slab_middle_A": {"Cs": 0.0, "Cl": -0.01}}, "measured": ["Measured on CsCl (Pm-3m): ionisation energy 7.71 eV (photoelectric threshold)."], "ground_state": {"method": "r²SCAN+rVV10", "program": "dft", "energy_above_hull_meV_per_atom": 0, "magnetic_order": "none"}, "notes_on_the_results": {"notes": ["Another cut of this face gives 0.29 J/m²."]}, "run_times": {"this_property": ["The learned potential PET-OMat, first guess at the structure, which DFT may not use (2 atoms): 6 s on 4 vCPUs (AMD EPYC).", "The learned potential PET-OMat, screening and relaxations of candidate slabs, 3 runs (at most 128 atoms): from 20 s (1 face) to 71 s (8 faces) on 16 vCPUs (AMD EPYC), summing to 2.0 min.", "r²SCAN+rVV10 relaxation in a fixed cell, 9 runs (cell with vacuum): from 13 s (14 atoms, 12 k-points, 2 steps) to 63 s (76 atoms, 3 k-points, 3 steps) on 16 vCPUs (Intel Xeon), summing to 4.7 min.", "r²SCAN+rVV10 relaxation in a fixed cell (10 atoms, 12 k-points, cell with vacuum, 4 steps): 15 s on 4 vCPUs (Intel Xeon).", "r²SCAN+rVV10 single point, 10 runs (cell with vacuum): from 14 s (36 atoms, 4 k-points) to 94 s (76 atoms, 6 k-points) on 16 vCPUs (Intel Xeon), summing to 5.5 min.", "r²SCAN+rVV10 single point, 10 runs: from 6 s (2 atoms, 180 k-points) to 44 s (18 atoms, 12 k-points, cell with vacuum) on 4 vCPUs (Intel Xeon), summing to 3.0 min.", "r²SCAN+rVV10 single point with band energies, 5 runs (cell with vacuum): from 20 s (14 atoms, 20 k-points, bands at 33 k-points) to 4.0 min (76 atoms, 6 k-points, bands at 17 k-points) on 16 vCPUs (Intel Xeon), summing to 7.1 min.", "r²SCAN+rVV10 single point with band energies (2 atoms, 5×5×5 k-mesh, bands at 1 k-point): 3 s on 4 vCPUs (Intel Xeon).", "HSE06 single point with band energies (2 atoms, 5×5×5 k-mesh, bands at 3 k-points): 7 s on 16 vCPUs (Intel Xeon).", "HSE06 single point, 5 runs (cell with vacuum): from 14 s (10 atoms, 9 k-points) to 1.7 min (36 atoms, 4 k-points) on 16 vCPUs (Intel Xeon), summing to 4.9 min.", "Together these used 6.7 vCPU-hours.", "These runs were for 5 cuts of its faces together."]}}